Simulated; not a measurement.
{"material": "amorphous GeO₂", "defect": "Mn in place of Ge", "method": "These results are calculated by density functional theory, in the hybrid HSE06 unless a key names another functional. The film is modelled by 6 periodic cells, with no surface, which were chosen from 11 for a low energy and a wide gap. First the learned potential PET-MAD-S 1.6 quenched them from the melt at about 60 K/ps, with springs to keep hot anions from pairing. r²SCAN then aged each by keeping whichever of over 100 local disturbances lowered it, and r²SCAN+rVV10 relaxed it to zero stress. Plain r²SCAN then relaxed its atoms once more. Each site is a random Ge atom of a cell. The film only relaxes about the defect, and isn't melted or annealed with it, so an impurity that was there during growth may be bonded otherwise. Our plane-wave PAW DFT code relaxed each charge at fixed volume and spin, first in r²SCAN (500 eV) from distorted starts and from the neighbouring charges' structures, and then in HSE06 (450 eV) from the best of those, at the k-point (¼, ¼, ¼), with Γ too for the band edges. Spin–orbit coupling and zero-point motion are left out. Charged cells have Kumagai and Oba's correction, and vertical levels that of Gake et al., both in our own code, with the film's dielectric constants from perturbation theory in r²SCAN, at Γ in one to three of its cells.", "known_error": "In our tests, mostly on vacancies, H and main-group guests in oxides and nitrides, a site's thermodynamic level in HSE06 moved by 0.05 eV in VASP at the same structures (root mean square), by 0.2 in a cell four times as large, and by 0.2 with 60% more starts, which moved a mean of six sites by 0.1. Most hardly moved, and a few by 1 eV or more. Those starts moved HSE06's vertical levels by 0.4 eV, and formation energies in both HSE06 and r²SCAN by 0.2, apart from two sites in Si₃N₄. Where we compared them, HSE06's gaps of such cells lay from about 1.5 eV under measured ones (SiO₂ and AlN) to about 1 over (Nb₂O₅), so whether a level near an edge is in a real film's gap isn't settled.", "check_against_measurements": "In HSE06, eleven vertical levels in amorphous oxides were 0.9 eV from measured absorption, photoemission and detrapping energies (root mean square), which misses our bar of 0.6, though an absorption also has the attraction that these leave out. The error in a change was 1.2 eV, against 2.1 for predicting none. HSE06's thermodynamic levels in two silicate glasses failed against redox potentials in melts: under 80% of pairs were in order, and changes were worse than predicting none. A melt compensates each charge and these cells don't, and the errors follow the defect's charge, by about 1 eV for each unit.", "definitions": "A level is the Fermi level at which two relaxed charges are equal in energy, whatever barrier lies between them. A vertical level keeps the atoms of its first charge, and has no attraction between electron and hole. Each method's edges are its own highest filled and lowest empty levels of the same cell with nothing added. They can be tail states, and they and the film's own traps can lie on the miscoordinated atoms that a fast quench leaves. U is the level at which a charge gains an electron less that at which it loses one. It is given only at sites where every carrier is on or beside the defect, and the spin on the Mn changes in both steps with no bond between anions made or broken, so its mean needn't be the difference of the mean levels. A carrier counts as spread if under about half of it lies in a sphere of 15 atoms' volume. So small a cell can't hold a shallow, hydrogen-like state. A state with no unpaired electron is spin-restricted. Each method has its own state of each charge, which is the lowest that it found, except that one with a spread carrier has to be 0.7 eV lower to count, and one with a carrier trapped elsewhere 0.5 eV. Charges that weren't tried can be lower, as the film itself can trap further carriers. A bond is any contact within 0.45 Å of the covalent radii's sum that no third atom bridges at over 80°. Formation energies have the Fermi level at the method's own valence edge, and exchange atoms with δ-Mn and Ge. They leave out what the glass itself gained, where undoing the defect shows a gain. If the Mn held all the change, its formal valence would be the charge plus 4. An atom's spin or share is that in its Voronoi cell.", "charges_tried": ["+1", "0", "−1", "−2"], "site": "2 of 6", "place_angstrom": [5.19, 11.58, 1.57], "bonds_of_the_Ge_that_was_there_in_r2scan": "O at 1.74, O at 1.74, O at 1.74, O at 1.74 Å", "the_host_cells_atoms_by_number_of_bonds_in_r2scan": {"Ge": {"4": 36}, "O": {"2": 72}}, "structure_before_relaxing_made_from_the_r2scan_host": {"lattice_angstrom": [[11.994, -0.055, -0.457], [-0.064, 13.009, -0.021], [-0.457, 0.013, 11.754]], "positions_angstrom": {"Ge1": [7.3, 2.34, 7.74], "Ge2": [1.09, 11.44, 0.11], "Ge3": [5.47, 3.15, 1.85], "Ge4": [3.83, 7.28, 7.82], "Ge5": [9.53, 8.63, 2.75], "Ge6": [8.11, 8.25, 7.25], "Ge7": [3.83, 7.45, 4.79], "Ge8": [6.72, 4.62, 4.1], "Ge9": [0.98, 6.2, 7.11], "Ge10": [3.81, 0.71, 3.23], "Ge11": [1.48, 1.6, 10.77], "Ge12": [1.47, 12.85, 5.11], "Ge13": [7.43, 9.04, 10.18], "Ge14": [3.12, 9.73, 11.31], "Ge15": [3.67, 4.79, 3.41], "Ge16": [11.74, 3.31, 0.39], "Ge17": [9.01, 2.86, 5.45], "Ge18": [10.55, 12.72, -0.31], "Ge19": [7.4, 6.18, 11.47], "Ge20": [8.37, 11.04, 0.94], "Ge21": [4.8, 7.33, 10.65], "Ge22": [1.98, 1.33, 7.74], "Ge23": [4.63, 1.23, 11.28], "Ge24": [10.37, 5.74, 1.64], "Ge25": [10.98, 8.35, 5.73], "Ge26": [3.99, 10.48, 8.29], "Ge27": [5.05, 0.28, 8.36], "Ge28": [9.55, 2.2, 9.81], "Ge29": [11.16, 3.31, 3.51], "Ge30": [7.72, 5.34, 8.5], "Ge31": [1.89, 3.65, 5.6], "Ge32": [1.78, 9.92, 6.02], "Ge33": [0.87, 13.34, 2.28], "Ge34": [10.55, 4.41, 7.74], "Ge35": [6.94, 7.78, 4.35], "O36": [7.86, 2.24, 9.4], "O37": [2.5, 1.13, 2.12], "O38": [5.7, 6.48, 11.89], "O39": [-1.41, 2.97, 9.07], "O40": [10.24, 8.97, 4.3], "O41": [6.8, 4.12, 2.42], "O42": [7.4, 3.29, 4.96], "O43": [4.49, 12.12, 3.08], "O44": [7.03, 4.07, 7.52], "O45": [4.67, 12.85, 0.51], "O46": [6.0, 2.44, 0.37], "O47": [1.86, 9.96, -0.32], "O48": [9.89, 4.22, 6.12], "O49": [8.22, 7.65, 10.91], "O50": [9.85, 2.27, 4.05], "O51": [0.22, 9.52, 6.7], "O52": [3.33, 0.41, 8.34], "O53": [7.82, 8.27, 2.91], "O54": [1.02, 1.81, 9.09], "O55": [7.39, 8.74, 5.74], "O56": [11.37, 11.22, -0.68], "O57": [2.59, 8.61, 5.21], "O58": [0.21, 3.27, 5.37], "O59": [2.58, 3.56, 4.01], "O60": [3.15, 2.06, 10.89], "O61": [9.46, 5.46, 8.6], "O62": [4.46, 10.11, 1.01], "O63": [5.26, 8.08, 3.99], "O64": [5.27, 11.62, 7.91], "O65": [11.98, 2.78, 2.06], "O66": [4.09, 4.27, 1.8], "O67": [0.99, 0.32, 6.7], "O68": [3.06, 6.42, 3.59], "O69": [5.6, 0.65, 9.97], "O70": [11.61, 5.08, 0.57], "O71": [0.65, 2.89, 11.63], "O72": [2.58, 10.77, 7.31], "O73": [4.51, 8.89, 7.85], "O74": [4.41, 6.71, 6.28], "O75": [2.59, 2.71, 6.87], "O76": [0.31, 13.44, 3.92], "O77": [5.04, 4.74, 4.51], "O78": [6.9, 11.31, 1.81], "O79": [9.74, 2.93, 11.39], "O80": [2.06, 7.32, 7.94], "O81": [3.62, 10.73, 9.97], "O82": [7.93, 9.41, 8.55], "O83": [9.83, 8.08, 7.01], "O84": [5.72, 8.79, 10.31], "O85": [9.55, 10.11, 1.82], "O86": [4.5, 6.4, 9.18], "O87": [2.08, 5.3, 6.12], "O88": [3.26, 7.99, 11.12], "O89": [7.21, 6.86, 7.81], "O90": [7.19, 5.08, 10.13], "O91": [11.65, 13.74, 0.64], "O92": [10.46, 4.89, 3.18], "O93": [1.53, 11.14, 4.8], "O94": [1.25, 11.67, 1.85], "O95": [-2.0, 0.58, 10.39], "O96": [11.81, 6.82, 5.54], "O97": [8.61, 1.74, 6.73], "O98": [5.07, 1.9, 3.04], "O99": [8.75, 5.49, 1.02], "O100": [12.15, 5.08, 7.77], "O101": [1.73, 12.87, -0.7], "O102": [9.11, 12.6, 0.67], "O103": [3.1, 0.61, 4.83], "O104": [7.48, 6.12, 4.56], "O105": [7.74, 10.5, 11.05], "O106": [5.89, 1.41, 7.34], "O107": [10.54, 7.45, 1.95], "Mn108": [5.19, 11.58, 1.57]}}, "gap_in_hse06_ev": 5.3, "gap_in_r2scan_ev": 4.03, "levels": [{"charges": "+1/0", "above_valence_edge_in_hse06_ev": 1.65, "below_conduction_edge_in_hse06_ev": 3.66, "above_valence_edge_in_r2scan_ev": 1.33}, {"charges": "0/−1", "above_valence_edge_in_hse06_ev": 3.09, "below_conduction_edge_in_hse06_ev": 2.21, "above_valence_edge_in_r2scan_ev": 2.73}, {"charges": "−1/−2", "above_valence_edge_in_hse06_ev": 4.68, "below_conduction_edge_in_hse06_ev": 0.62, "above_valence_edge_in_r2scan_ev": 4.11}], "vertical_levels": [{"from_charge": "+1", "to_charge": "0", "above_valence_edge_in_hse06_ev": 3.07, "below_conduction_edge_in_hse06_ev": 2.24}, {"from_charge": "0", "to_charge": "+1", "above_valence_edge_in_hse06_ev": 0.34, "below_conduction_edge_in_hse06_ev": 4.96}, {"from_charge": "0", "to_charge": "−1", "above_valence_edge_in_hse06_ev": 4.67, "below_conduction_edge_in_hse06_ev": 0.63}, {"from_charge": "−1", "to_charge": "0", "above_valence_edge_in_hse06_ev": 1.67, "below_conduction_edge_in_hse06_ev": 3.63}, {"from_charge": "−2", "to_charge": "−1", "above_valence_edge_in_hse06_ev": 2.76, "below_conduction_edge_in_hse06_ev": 2.55}], "u_by_charge_in_hse06_ev": {"0": 1.45, "−1": 1.59}, "states_in_hse06": [{"charge": "+1", "unpaired_electrons": 2, "carriers": "on or beside the defect", "lowest_of_the_charges_tried_at_fermi_levels": "below 1.65 eV", "formation_energy_in_r2scan_ev": -0.5, "correction_included_in_hse06_ev": 0.29, "bonds_of_the_added_Mn": "O at 1.67, O at 1.67, O at 1.67, O at 1.69 Å", "atoms_with_most_spin": [{"atom": "Mn108", "spin": 1.78}, {"atom": "O45", "spin": 0.14, "from_the_added_atom_angstrom": 1.7, "bonds": "Mn at 1.67, Ge at 1.79 Å"}], "unpaired_electrons_tried_in_either_method": [0, 2], "starts": {"HSE06": 1, "r²SCAN": 10}, "largest_force_ev_per_angstrom": 0.02, "relaxed_positions_of_atoms_that_moved_over_0.15_angstrom": {"O45": [4.81, 12.77, 0.5]}}, {"charge": "0", "unpaired_electrons": 3, "carriers": "on or beside the defect", "lowest_of_the_charges_tried_at_fermi_levels": "above 1.65 eV and below 3.09 eV", "formation_energy_in_r2scan_ev": 0.83, "bonds_of_the_added_Mn": "O at 1.73, O at 1.74, O at 1.76, O at 1.77 Å", "atoms_with_most_spin": [{"atom": "Mn108", "spin": 2.76}], "unpaired_electrons_tried_in_either_method": [1, 3], "starts": {"HSE06": 1, "r²SCAN": 11}, "largest_force_ev_per_angstrom": 0.033, "relaxed_positions_of_atoms_that_moved_over_0.15_angstrom": {"O45": [4.63, 12.94, 0.72], "O69": [5.54, 0.54, 10.06]}}, {"charge": "−1", "unpaired_electrons": 4, "carriers": "on or beside the defect", "lowest_of_the_charges_tried_at_fermi_levels": "above 3.09 eV and below 4.68 eV", "formation_energy_in_r2scan_ev": 3.56, "correction_included_in_hse06_ev": 0.29, "bonds_of_the_added_Mn": "O at 1.82, O at 1.83, O at 1.86, O at 1.89 Å", "atoms_with_most_spin": [{"atom": "Mn108", "spin": 3.67}], "unpaired_electrons_tried_in_either_method": [0, 2, 4], "starts": {"HSE06": 1, "r²SCAN": 13}, "largest_force_ev_per_angstrom": 0.041, "relaxed_positions_of_atoms_that_moved_over_0.15_angstrom": {"Ge5": [9.67, 8.58, 2.81], "Ge20": [8.41, 10.94, 1.11], "Ge23": [4.48, 1.12, 11.4], "O43": [4.69, 12.31, 3.23], "O45": [4.39, 12.86, 0.68], "O48": [9.92, 4.07, 6.15], "O51": [0.37, 9.48, 6.74], "O53": [7.97, 8.19, 2.98], "O62": [4.8, 10.06, 0.68], "O69": [5.47, 0.52, 10.1], "O72": [2.74, 10.89, 7.02], "O78": [7.03, 11.08, 2.08], "O81": [3.4, 10.69, 9.77], "O83": [9.9, 8.27, 7.11], "O84": [5.74, 8.78, 10.16], "O85": [9.71, 9.97, 1.79], "O88": [3.26, 8.0, 10.97], "O92": [10.39, 4.75, 3.17], "O93": [1.38, 11.16, 4.72], "O95": [-2.16, 0.48, 10.46], "O96": [11.73, 6.78, 5.7], "O98": [4.95, 2.08, 3.12], "O100": [12.19, 4.91, 7.77], "O102": [9.19, 12.49, 0.82], "O106": [5.79, 1.48, 7.47], "O107": [10.66, 7.34, 2.09]}}, {"charge": "−2", "unpaired_electrons": 5, "carriers": "on or beside the defect", "lowest_of_the_charges_tried_at_fermi_levels": "above 4.68 eV", "formation_energy_in_r2scan_ev": 7.67, "correction_included_in_hse06_ev": 0.85, "bonds_of_the_added_Mn": "O at 1.94, O at 1.95, O at 2.00, O at 2.49 Å", "atoms_with_most_spin": [{"atom": "Mn108", "spin": 4.65}], "unpaired_electrons_tried_in_either_method": [1, 3, 5], "starts": {"HSE06": 1, "r²SCAN": 16}, "largest_force_ev_per_angstrom": 0.028, "relaxed_positions_of_atoms_that_moved_over_0.15_angstrom": {"Ge3": [5.3, 3.62, 1.72], "Ge5": [9.68, 8.59, 2.73], "Ge6": [8.33, 8.28, 7.25], "Ge7": [3.91, 7.75, 4.8], "Ge8": [6.53, 4.74, 4.12], "Ge9": [1.12, 5.97, 6.96], "Ge10": [4.01, 0.85, 2.58], "Ge11": [1.41, 1.46, 10.95], "Ge12": [1.34, 13.23, 5.21], "Ge13": [7.58, 9.05, 10.2], "Ge14": [3.1, 9.63, 11.51], "Ge15": [3.47, 5.06, 3.43], "Ge17": [8.8, 2.88, 5.39], "Ge20": [8.47, 10.95, 1.05], "Ge22": [1.74, 1.38, 7.91], "Ge23": [4.55, 1.44, 11.45], "Ge25": [11.19, 8.35, 5.7], "Ge26": [3.92, 10.5, 8.53], "Ge27": [4.87, 0.35, 8.53], "Ge31": [1.91, 3.29, 5.45], "Ge32": [1.89, 10.23, 6.1], "Ge33": [0.82, 13.18, 2.31], "O37": [2.33, 1.12, 2.08], "O39": [-1.51, 2.84, 8.89], "O41": [6.68, 4.45, 2.4], "O42": [7.22, 3.37, 4.89], "O43": [4.34, 12.54, 3.53], "O45": [4.74, 13.33, 1.0], "O46": [5.8, 2.91, 0.22], "O47": [1.81, 9.82, -0.37], "O50": [9.68, 2.27, 4.03], "O51": [0.27, 9.72, 6.48], "O52": [3.16, 0.47, 8.36], "O53": [7.99, 8.17, 2.93], "O54": [0.78, 1.55, 9.34], "O55": [7.59, 8.81, 5.76], "O57": [2.81, 9.01, 5.26], "O59": [2.3, 3.85, 3.77], "O62": [4.18, 9.95, 1.27], "O63": [5.39, 8.34, 4.05], "O64": [5.13, 11.69, 8.09], "O65": [11.7, 2.62, 2.05], "O66": [3.99, 4.8, 1.76], "O67": [0.74, 0.39, 6.84], "O68": [3.07, 6.76, 3.64], "O69": [5.41, 0.66, 10.17], "O72": [2.42, 10.73, 7.67], "O73": [4.43, 8.94, 7.97], "O74": [4.43, 6.89, 6.24], "O75": [2.16, 2.89, 7.21], "O76": [0.16, 13.28, 3.91], "O77": [4.85, 4.83, 4.51], "O78": [7.14, 11.03, 2.05], "O80": [2.1, 7.1, 7.89], "O81": [3.69, 10.69, 10.22], "O82": [8.15, 9.39, 8.58], "O83": [10.04, 8.09, 7.0], "O84": [5.87, 8.77, 10.25], "O85": [9.79, 9.99, 1.74], "O87": [2.14, 5.05, 5.96], "O89": [7.39, 6.88, 7.75], "O91": [11.71, 13.61, 0.56], "O93": [1.97, 11.6, 5.05], "O94": [1.15, 11.51, 1.89], "O96": [12.04, 6.86, 5.48], "O97": [8.38, 1.73, 6.64], "O98": [4.8, 2.38, 2.85], "O100": [12.13, 5.0, 7.63], "O101": [1.88, 12.74, -0.51], "O103": [2.49, 1.56, 4.99], "O104": [7.33, 6.19, 4.69], "O105": [7.89, 10.47, 11.11], "O106": [5.71, 1.49, 7.53], "Mn108": [5.22, 11.25, 2.27]}}]}